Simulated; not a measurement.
{"subject": "A step of wet etching: the Si–O bond of Si(CH₃)₂–O in the ring Si(CH₃)₂O(SiH₂O)₃, attacked in water by H₃O⁺ (hydrolysis), with 3 further water molecules", "context": "The cluster is a free molecule that stands for one site of a low-k organosilicate, with no lattice to hold it. The etchant is met in acid baths. Clusters and etchants are crossed systematically, so this needn't be a workable etch, and one step's rate isn't a film's etch rate.", "cluster_smiles": "C[Si:1]1(C)O[SiH2]O[SiH2]O[SiH2][O:2]1", "etchant_smiles": "[OH3+:3]", "numbered_atoms": "1 is the centre, 2 leaves it, and 3 or an atom like it attacks. Protons on N, O, S and halogens are free to move, so the names are of the starting forms.", "total_charge": 1, "method": {"search": "A learned potential (OrbMol-v2), with a correction for the solvent that we fitted to DFT, searched at random for the complexes, intermediates and saddles, with protons passing directly or by way of the other molecules. It kept only paths on which the named etchant breaks the named bond, though a water may bind the centre too, and which leave the cluster's other bonds whole. So an attack by another of the molecules, on another bond or on a capping group may be faster. Most of that search ran on a quicker network that we taught to copy the potential, which then refined the lowest. All structures are closed shells, so no path by way of radicals, or of the solid's own electrons and holes, was searched.", "structures_and_vibrations": "B3LYP-D4 in PySCF, in a C-PCM continuum of water with SMD's radii (but at least 2 Å for metals), then converged the lowest candidates, followed each saddle downhill to both its ends by relaxations in short steps, and gave the vibrations, by differences of its forces. Its basis is def2-SVP on H to F, and def2-TZVP on heavier atoms without the main groups' f functions, with diffuse functions on N, chalcogens and halogens. Every structure, vibration and energy here is from DFT or beyond. ", "energies": "Final energies are single points by PySCF, in the def2-TZVPD basis with density fitting, in SMD's continuum of water at 25 °C, with SMD18's radii for Br and I and at least 2 Å for each metal. Elements past Kr have def2's scalar-relativistic core potentials, and there is no other relativity, no spin–orbit coupling and no counterpoise correction. The second continuum is C-PCM, with 1.2 times the van der Waals radii (1.32 Å for H, and at least 2.4 Å for metals) and no surface tensions. The values in a vacuum are on the same structures. There most ions with two or more negative charges don't bind their last electrons, which only the basis holds in. CCSD(T) is a composite estimate of its basis limit in a vacuum, with ωB97M-V's solvation energy added: Hartree–Fock in quadruple zeta, MP2's correlation extrapolated from triple and quadruple zeta (both by PySCF), and Psi4's DLPNO-CCSD(T) less its local MP2 in triple zeta, with its normal cut-offs, but for a tight one on pairs and looser ones on triples. The bases are jun-cc-pV(n+d)Z for H, B to F and Al to Cl, cc-pwCVnZ for the d block, and aug-cc-pwCVnZ less its highest diffuse shell for the heavier p block, with core potentials from Cu on. The d block's outer cores and the heavier p block's d shells are correlated, and other cores are frozen. On 14 small reactions of ours, the local approximation was 0.014 eV (0.6% of their mean size) from canonical CCSD(T) on average, and at most 0.04 eV (3%), and bound every complex a little too weakly.", "charges_and_bond_orders": "Charges, Wiberg's bond orders (both in intrinsic atomic orbitals) and frontier levels are ωB97M-V's in SMD. Atoms are numbered by their lines in that point's own structure, and angles are in degrees.", "free_energies": "A free energy adds to each method's energy the zero-point and thermal terms of a rigid rotor and harmonic oscillator, with Grimme's free-rotor entropy for soft modes, at 1 mol/L. Each state is the lowest arrangement that was found for it, with no symmetry number or entropy of conformers, so values are for one bond. Changes of conformer and of hydrogen bonds, the moves of protons away from an intermediate's centre or within the reactants' and products' complexes, and a metal's uptake of water are all taken to be fast.", "barriers_and_rates": "The barrier is the largest rise in free energy along the path, from the separate reactants, their complex, or any intermediate that is reached before that rise's top. B3LYP-D4, with estimated thermal terms, judges which minima off the path are so reached. But where such a minimum seemed deep enough to raise the barrier, and its way in lay within about 30 kJ/mol of that top, ωB97M-V at 25 °C settles it for all methods. Every method's barrier is along the path that is lowest by ωB97M-V, which needn't be its own lowest. Rates are Eyring's, with no tunnelling or recrossing. The continuum is that of pure water at 25 °C at every temperature, which is a rough stand-in for a hot or concentrated bath, and its own entropy is counted in the energy. Bringing molecules together costs a gas's entropy here, so a barrier from the separate reactants probably grows too fast with temperature, by roughly 15 kJ/mol in 100 K, and these rates give no reliable activation energy."}, "known_errors": "These calculations missed their check against measurements, in every method. On 31 measured rates of molecules in water, ωB97M-V's barriers are 13 kJ/mol (17%) off on average, which is over a hundredfold in rate. It orders 49 of 53 clearly different pairs of molecules' rates rightly, but its differences are about as far off as the measured ones are large. Against 19 etch rates of Si, Ge and their compounds, each taken as one site's barrier, it's 27 kJ/mol (30%) off, and orders only 16 of 21 clear pairs rightly, so it doesn't predict selectivities. Its 22 activation energies are 30 kJ/mol (51%) too low on average. No molecule tested an oxidation, fluoride's attack on Si, or any bond of Si or Ge but Si–O, and nothing tested HfO₂, ZrO₂, a low-k film or any III–V compound but AlN. For Si–O bonds, ωB97M-V's barriers are 13 kJ/mol (19%) too high on average for four methylsiloxanes with H₃O⁺ and OH⁻, but 30 (30%) too low against six etch rates of silica. H₃O⁺ has to stay beside the bond, and one of its own few waters attacks, so its barrier is probably higher than in a bath. Water's own path also runs in such a bath, so a barrier above water's doesn't mean that this etchant slows the step. In our own tests, three new searches in place of the one, with an earlier and less thorough way of following them up, moved 102 barriers by 4 kJ/mol (6%) on average, 13 of them by over 10, and by at most 26. Converging and vibrating the structures again in a triple-zeta basis on every atom moved 21 smaller cases' barriers by 1.2 kJ/mol (1.4%) on average, and by at most 4. The forces leave out the grid's response. Adding it, on a finer grid, moved 34 structures' free energies by 0.3 kJ/mol on average (0.4% of a typical barrier), and by at most 3.", "separate_reactants": {"about": "The zero of every level is the cluster alone at 1 mol/L, and the etchant together with its waters at 1 mol/L, each in the continuum.", "cluster": {"centre": "Si2", "centre's_charge": 1.72, "centre's_neighbours": [{"atoms": "Si2–O10", "group": "O(Si), which leaves", "length_ang": 1.656, "bond_order": 0.71, "charge": -1.01, "hydrogen_bonds_accepted": 0}, {"atoms": "Si2–C1", "group": "CH₃", "length_ang": 1.853, "bond_order": 0.81, "charge": -0.93, "angle_from_the_leaving_atom": 109}, {"atoms": "Si2–C3", "group": "CH₃", "length_ang": 1.846, "bond_order": 0.83, "charge": -0.92, "angle_from_the_leaving_atom": 108}, {"atoms": "Si2–O4", "group": "O(Si)", "length_ang": 1.657, "bond_order": 0.71, "charge": -1.01, "hydrogen_bonds_accepted": 0, "angle_from_the_leaving_atom": 107}], "highest_filled_eV": -10.355, "lowest_empty_eV": 0.922}, "etchant_with_its_waters": {"molecules": "H₃O⁺ + 3 H₂O", "highest_filled_eV": -12.24, "imaginary_modes_counted_as_real_per_cm": ["30i"]}}, "mechanism": "associative: the centre takes a new group, and the bond breaks afterwards", "lowest_path_found": [{"point": "the reactants' complex", "molecules": "Si₄C₂H₁₂O₄ + H₃O⁺ + 3 H₂O", "free_energy_at_25_C_kJ_per_mol": {"ωB97M-V": 37.5, "PBE0-D3(BJ)": 30.3, "r²SCAN-D4": 33.4, "LC-ωPBE-D3(BJ)": 35.8, "ωB97M-V in C-PCM": 40.6}, "energy_without_thermal_terms_by_ωB97M-V_kJ_per_mol": -37.5, "centre": "Si2", "centre's_charge": 1.7, "centre's_neighbours": [{"atoms": "Si2–O10", "group": "O(Si), which leaves", "length_ang": 1.67, "bond_order": 0.69, "charge": -0.99, "hydrogen_bonds_accepted": 1}, {"atoms": "Si2–C1", "group": "CH₃", "length_ang": 1.848, "bond_order": 0.83, "charge": -0.92, "angle_from_the_leaving_atom": 109}, {"atoms": "Si2–C3", "group": "CH₃", "length_ang": 1.842, "bond_order": 0.85, "charge": -0.91, "angle_from_the_leaving_atom": 108}, {"atoms": "Si2–O4", "group": "O(Si)", "length_ang": 1.671, "bond_order": 0.69, "charge": -0.99, "hydrogen_bonds_accepted": 1, "angle_from_the_leaving_atom": 106}]}, {"point": "saddle 1", "what": "Between the two ends of its descents, Si2–O13 forms, H29 moves from O14 to O12 and H30 moves from O12 to O10.", "unstable_mode_per_cm": "251i", "that_mode_mostly_changes": ["O12–H30", "O10–H30"], "free_energy_at_25_C_kJ_per_mol": {"ωB97M-V": 100.1, "PBE0-D3(BJ)": 102.6, "r²SCAN-D4": 100.8, "LC-ωPBE-D3(BJ)": 101.7, "ωB97M-V in C-PCM": 96.2}, "energy_without_thermal_terms_by_ωB97M-V_kJ_per_mol": 37.9, "centre": "Si2", "centre's_charge": 1.64, "centre's_neighbours": [{"atoms": "Si2–O10", "group": "OH(Si), which leaves", "length_ang": 1.882, "bond_order": 0.43, "charge": -0.87, "hydrogen_bonds_accepted": 0}, {"atoms": "Si2–C1", "group": "CH₃", "length_ang": 1.857, "bond_order": 0.86, "charge": -0.89, "angle_from_the_leaving_atom": 95}, {"atoms": "Si2–C3", "group": "CH₃", "length_ang": 1.855, "bond_order": 0.85, "charge": -0.9, "angle_from_the_leaving_atom": 97}, {"atoms": "Si2–O4", "group": "O(Si)", "length_ang": 1.647, "bond_order": 0.72, "charge": -0.99, "hydrogen_bonds_accepted": 0, "angle_from_the_leaving_atom": 91}, {"atoms": "Si2–O13", "group": "OH₂", "length_ang": 2.162, "bond_order": 0.26, "charge": -0.71, "hydrogen_bonds_accepted": 0, "angle_from_the_leaving_atom": 172}], "other_changing_bonds": [{"atoms": "O10–H30", "length_ang": 1.128, "bond_order": 0.5}, {"atoms": "O12–H30", "length_ang": 1.313, "bond_order": 0.33}, {"atoms": "O14–H29", "length_ang": 1.643, "bond_order": 0.14}]}, {"point": "intermediate 1", "what": "an adduct", "molecules": "Si₄C₂H₁₅O₅⁺ + 3 H₂O", "free_energy_at_25_C_kJ_per_mol": {"ωB97M-V": 100.0, "PBE0-D3(BJ)": 103.7, "r²SCAN-D4": 105.3, "LC-ωPBE-D3(BJ)": 101.3, "ωB97M-V in C-PCM": 102.6}, "energy_without_thermal_terms_by_ωB97M-V_kJ_per_mol": 30.0, "centre": "Si2", "centre's_charge": 1.64, "centre's_neighbours": [{"atoms": "Si2–O10", "group": "OH(Si), which leaves", "length_ang": 2.087, "bond_order": 0.28, "charge": -0.85, "hydrogen_bonds_accepted": 0}, {"atoms": "Si2–C1", "group": "CH₃", "length_ang": 1.854, "bond_order": 0.86, "charge": -0.89, "angle_from_the_leaving_atom": 87}, {"atoms": "Si2–C3", "group": "CH₃", "length_ang": 1.856, "bond_order": 0.86, "charge": -0.89, "angle_from_the_leaving_atom": 87}, {"atoms": "Si2–O4", "group": "O(Si)", "length_ang": 1.668, "bond_order": 0.7, "charge": -0.99, "hydrogen_bonds_accepted": 1, "angle_from_the_leaving_atom": 86}, {"atoms": "Si2–O14", "group": "OH₂", "length_ang": 1.905, "bond_order": 0.42, "charge": -0.69, "hydrogen_bonds_accepted": 0, "angle_from_the_leaving_atom": 179}], "imaginary_modes_counted_as_real_per_cm": ["149i"]}, {"point": "saddle 2", "what": "Between the two ends of its descents, Si2–O10 breaks and H34 moves from O14 to O11.", "unstable_mode_per_cm": "53i", "that_mode_mostly_changes": ["Si2–O10"], "free_energy_at_25_C_kJ_per_mol": {"ωB97M-V": 98.6, "PBE0-D3(BJ)": 102.3, "r²SCAN-D4": 103.4, "LC-ωPBE-D3(BJ)": 100.6, "ωB97M-V in C-PCM": 101.3}, "energy_without_thermal_terms_by_ωB97M-V_kJ_per_mol": 30.6, "note": "By ωB97M-V, with the thermal terms, it lies under a neighbouring minimum, and so is no barrier from that side.", "centre": "Si2", "centre's_charge": 1.65, "centre's_neighbours": [{"atoms": "Si2–O10", "group": "OH(Si), which leaves", "length_ang": 2.265, "bond_order": 0.2, "charge": -0.86, "hydrogen_bonds_accepted": 0}, {"atoms": "Si2–C1", "group": "CH₃", "length_ang": 1.851, "bond_order": 0.87, "charge": -0.89, "angle_from_the_leaving_atom": 84}, {"atoms": "Si2–C3", "group": "CH₃", "length_ang": 1.853, "bond_order": 0.86, "charge": -0.89, "angle_from_the_leaving_atom": 85}, {"atoms": "Si2–O4", "group": "O(Si)", "length_ang": 1.662, "bond_order": 0.71, "charge": -0.99, "hydrogen_bonds_accepted": 1, "angle_from_the_leaving_atom": 84}, {"atoms": "Si2–O14", "group": "OH₂", "length_ang": 1.849, "bond_order": 0.47, "charge": -0.7, "hydrogen_bonds_accepted": 0, "angle_from_the_leaving_atom": 179}], "other_changing_bonds": [{"atoms": "O11–H34", "length_ang": 1.461, "bond_order": 0.23}, {"atoms": "O14–H34", "length_ang": 1.053, "bond_order": 0.6}]}, {"point": "the products' complex", "molecules": "Si₄C₂H₁₄O₅ + H₃O⁺ + 2 H₂O", "energy_without_thermal_terms_by_ωB97M-V_kJ_per_mol": -22.4, "centre": "Si2", "centre's_charge": 1.72, "centre's_neighbours": [{"atoms": "Si2–O10", "group": "OH(Si), which leaves", "length_ang": 3.826, "bond_order": 0, "charge": -0.88, "hydrogen_bonds_accepted": 1}, {"atoms": "Si2–C1", "group": "CH₃", "length_ang": 1.847, "bond_order": 0.83, "charge": -0.92}, {"atoms": "Si2–C3", "group": "CH₃", "length_ang": 1.85, "bond_order": 0.82, "charge": -0.93}, {"atoms": "Si2–O4", "group": "O(Si)", "length_ang": 1.658, "bond_order": 0.7, "charge": -1.0, "hydrogen_bonds_accepted": 0}, {"atoms": "Si2–O13", "group": "OH", "length_ang": 1.67, "bond_order": 0.72, "charge": -0.87, "hydrogen_bonds_accepted": 1}]}], "barrier": {"range_over_the_methods_kJ_per_mol": 5.2, "that_range_as_percent_of_ωB97M-V's_barrier": 5, "by_ωB97M-V_it_runs": "from the separate reactants to saddle 1", "its_parts_by_ωB97M-V_kJ_per_mol": {"energy_in_a_vacuum": -7.6, "the_continuum": 45.5, "zero_point_energy": 5.6, "thermal_enthalpy": -2.5, "minus_T_times_entropy": 59.1}, "the_same_rise_by_the_structures'_B3LYP-D4_kJ_per_mol": 104.8}, "rates": [{"celsius": 25, "barrier_by_ωB97M-V_kJ_per_mol": 100.1, "log10_of_the_rate_per_second_with_1_mol_per_L_of_etchant": {"ωB97M-V": -4.7, "PBE0-D3(BJ)": -5.4, "r²SCAN-D4": -5.7, "LC-ωPBE-D3(BJ)": -5.0, "ωB97M-V in C-PCM": -5.2}, "log10_of_the_dilute_rate_constant_from_the_separate_reactants_by_ωB97M-V_L_per_mol_s": -4.7}, {"celsius": 80, "barrier_by_ωB97M-V_kJ_per_mol": 110.7, "log10_of_the_rate_per_second_with_1_mol_per_L_of_etchant": {"ωB97M-V": -3.5, "PBE0-D3(BJ)": -4.0, "r²SCAN-D4": -4.3, "LC-ωPBE-D3(BJ)": -3.7, "ωB97M-V in C-PCM": -3.8}}, {"celsius": 160, "barrier_by_ωB97M-V_kJ_per_mol": 126.0, "log10_of_the_rate_per_second_with_1_mol_per_L_of_etchant": {"ωB97M-V": -2.2, "PBE0-D3(BJ)": -2.6, "r²SCAN-D4": -2.8, "LC-ωPBE-D3(BJ)": -2.4, "ωB97M-V in C-PCM": -2.5}}], "another_path": {"mechanism": "direct: no adduct of the new group was found to lie on the path", "points": ["the reactants' complex", {"point": "saddle 3", "what": "Between the two ends of its descents, Si2–O13 forms, Si2–O10 breaks, H30 moves from O12 to O10 and H33 moves from O13 to O14.", "unstable_mode_per_cm": "338i", "that_mode_mostly_changes": ["O12–H30", "O10–H30"], "free_energy_at_25_C_kJ_per_mol": {"ωB97M-V": 102.7, "PBE0-D3(BJ)": 105.4, "r²SCAN-D4": 103.1, "LC-ωPBE-D3(BJ)": 104.8, "ωB97M-V in C-PCM": 100.4}, "energy_without_thermal_terms_by_ωB97M-V_kJ_per_mol": 39.2, "centre": "Si2", "centre's_charge": 1.65, "centre's_neighbours": [{"atoms": "Si2–O10", "group": "OH(Si), which leaves", "length_ang": 1.86, "bond_order": 0.45, "charge": -0.88, "hydrogen_bonds_accepted": 0}, {"atoms": "Si2–C1", "group": "CH₃", "length_ang": 1.856, "bond_order": 0.86, "charge": -0.89, "angle_from_the_leaving_atom": 96}, {"atoms": "Si2–C3", "group": "CH₃", "length_ang": 1.853, "bond_order": 0.85, "charge": -0.9, "angle_from_the_leaving_atom": 98}, {"atoms": "Si2–O4", "group": "O(Si)", "length_ang": 1.645, "bond_order": 0.72, "charge": -0.99, "hydrogen_bonds_accepted": 0, "angle_from_the_leaving_atom": 92}, {"atoms": "Si2–O13", "group": "OH₂", "length_ang": 2.235, "bond_order": 0.23, "charge": -0.73, "hydrogen_bonds_accepted": 0, "angle_from_the_leaving_atom": 172}], "other_changing_bonds": [{"atoms": "O10–H30", "length_ang": 1.145, "bond_order": 0.48}, {"atoms": "O12–H30", "length_ang": 1.29, "bond_order": 0.35}]}, "the products' complex"], "barrier_at_25_C_kJ_per_mol": {"ωB97M-V": 102.7, "PBE0-D3(BJ)": 105.4, "r²SCAN-D4": 103.1, "LC-ωPBE-D3(BJ)": 104.8, "ωB97M-V in C-PCM": 100.4}}, "net_reaction": {"about": "That bond's reaction with the neutral reagent, between separate molecules in the continuum with no explicit water, each at 1 mol/L but for water, which is pure. Against eight measured equilibria, ωB97M-V's net reactions are 28 kJ/mol (109%) too favourable for the four in which HF replaces a borate's OH, and 6 (47%) off on average for the rest.", "smiles": "C[Si]1(C)O[SiH2]O[SiH2]O[SiH2]O1 + O >> C[Si](C)(O)O[SiH2]O[SiH2]O[SiH2]O", "free_energy_at_25_C_kJ_per_mol": {"ωB97M-V": 28.4, "PBE0-D3(BJ)": 25.8, "r²SCAN-D4": 24.9, "LC-ωPBE-D3(BJ)": 30.0, "CCSD(T)": 32.2, "ωB97M-V in C-PCM": 27.4}, "energy_without_thermal_terms_by_ωB97M-V_kJ_per_mol": -4.0}, "other_saddles_or_held_points": {"about": "These are the structures' own B3LYP-D4 energies, with no thermal terms, above the reactants' complex. None is on the paths above.", "list": [{"between": ["the reactants' complex", "an adduct"], "is_a_saddle": true, "energy_kJ_per_mol": 101.5, "changing_bonds_ang": ["Si–O 2.35", "O–H 1.07", "O–H 1.42"]}]}, "starts_in_the_search": 9564, "doubts": ["Some of these results are doubtful; see the notes after them."], "series": ["Si(CH₃)₂ in a ring of O and SiH₂, in which what changes is the ring's size", "Si(CH₃)₂–O in the ring Si(CH₃)₂O(SiH₂O)₃ with each etchant"], "structures_ang": {"the separate cluster": ["C -0.866 -1.973 -0.118", "Si -0.505 -0.448 -1.106", "C -1.063 -0.517 -2.865", "O -1.227 0.854 -0.381", "Si -1.560 1.551 1.056", "O -0.365 1.235 2.134", "Si 1.224 1.151 2.512", "O 2.022 0.245 1.409", "Si 2.450 -0.080 -0.141", "O 1.127 -0.163 -1.091", "H -1.951 -2.168 -0.083", "H -0.503 -1.863 0.917", "H -0.373 -2.853 -0.563", "H -0.570 -1.349 -3.394", "H -0.822 0.420 -3.391", "H -2.153 -0.674 -2.918", "H -2.810 0.995 1.613", "H -1.660 3.010 0.847", "H 1.346 0.486 3.823", "H 1.794 2.516 2.526", "H 3.317 1.004 -0.649", "H 3.150 -1.380 -0.139"], "the reactants' complex": ["C -2.708 1.431 -1.074", "Si -1.362 0.166 -1.009", "C -1.358 -1.075 -2.369", "O -1.451 -0.653 0.445", "Si -2.010 -0.367 1.970", "O -1.296 0.983 2.567", "Si 0.061 1.874 2.766", "O 0.985 1.764 1.397", "Si 0.883 2.152 -0.209", "O 0.117 0.940 -1.012", "O 2.998 -0.258 1.677", "O 2.133 -0.552 -2.358", "O 0.218 -2.930 0.428", "O 2.486 -1.926 -0.211", "H -3.697 0.948 -1.029", "H -2.632 2.140 -0.233", "H -2.646 2.007 -2.012", "H -2.322 -1.609 -2.399", "H -1.206 -0.581 -3.342", "H -0.556 -1.816 -2.227", "H -3.464 -0.124 1.941", "H -1.644 -1.538 2.788", "H -0.343 3.276 2.976", "H 0.873 1.332 3.870", "H 0.122 3.409 -0.342", "H 2.254 2.237 -0.734", "H 3.887 0.128 1.635", "H 1.804 -1.088 -3.098", "H 2.381 0.500 1.628", "H 2.367 -1.409 -1.087", "H 1.375 0.005 -2.086", "H -0.107 -3.574 -0.221", "H -0.430 -2.193 0.412", "H 2.711 -1.249 0.526", "H 1.579 -2.348 0.026"], "saddle 1": ["C 0.415 0.956 2.205", "Si -0.628 0.322 0.805", "C -2.444 0.688 0.724", "O -0.005 -0.868 -0.149", "Si -0.122 -1.762 -1.500", "O -1.158 -1.063 -2.562", "Si -1.677 0.182 -3.482", "O -1.640 1.575 -2.611", "Si -0.853 2.560 -1.577", "O -0.071 1.635 -0.423", "O 1.361 -2.564 2.115", "O 2.340 1.317 -0.630", "O -1.089 -1.374 2.064", "O 3.102 -0.916 0.573", "H 0.838 1.947 1.988", "H 1.241 0.262 2.420", "H -0.200 1.031 3.115", "H -2.895 0.216 -0.164", "H -2.964 0.301 1.612", "H -2.632 1.771 0.669", "H -0.664 -3.096 -1.173", "H 1.218 -1.859 -2.114", "H -3.077 -0.071 -3.866", "H -0.792 0.329 -4.657", "H 0.212 3.306 -2.272", "H -1.839 3.429 -0.917", "H 1.346 -3.440 1.695", "H 2.464 -1.439 1.107", "H 2.614 0.468 -0.165", "H 1.044 1.511 -0.551", "H 2.596 1.206 -1.561", "H -1.405 -1.176 2.960", "H -0.245 -1.885 2.175", "H 1.745 -2.719 2.993", "H 3.866 -0.778 1.154"], "intermediate 1": ["C -1.925 1.189 0.344", "Si -0.822 -0.095 -0.414", "C -1.256 -1.872 -0.730", "O 0.781 0.338 -0.574", "Si 2.108 -0.151 -1.416", "O 2.758 -1.465 -0.685", "Si 2.965 -2.175 0.781", "O 2.291 -1.230 1.939", "Si 1.044 -0.288 2.416", "O -0.321 -0.660 1.531", "O -0.659 2.879 -2.706", "O -2.195 -1.920 2.784", "O 0.847 3.274 -0.469", "O -1.257 0.452 -2.187", "H -2.426 1.819 -0.403", "H -2.695 0.689 0.954", "H -1.341 1.832 1.019", "H -0.404 -2.519 -0.470", "H -2.100 -2.168 -0.087", "H -1.539 -2.063 -1.776", "H 3.068 0.967 -1.390", "H 1.730 -0.540 -2.788", "H 4.407 -2.290 1.065", "H 2.294 -3.490 0.761", "H 1.384 1.126 2.192", "H 0.734 -0.587 3.826", "H -0.108 3.145 -1.924", "H -1.433 3.464 -2.692", "H -1.069 -1.154 2.014", "H -2.718 -2.458 2.167", "H -2.835 -1.309 3.185", "H 1.744 3.612 -0.620", "H 0.966 2.324 -0.284", "H -1.047 1.433 -2.435", "H -0.971 -0.108 -2.928"], "saddle 2": ["C -1.868 1.246 0.357", "Si -0.846 -0.029 -0.513", "C -1.301 -1.808 -0.759", "O 0.769 0.345 -0.632", "Si 2.106 -0.220 -1.409", "O 2.705 -1.514 -0.603", "Si 2.920 -2.157 0.892", "O 2.324 -1.128 2.020", "Si 1.024 -0.236 2.474", "O -0.300 -0.679 1.587", "O -0.707 2.915 -2.741", "O -2.095 -2.198 2.739", "O 0.885 3.293 -0.579", "O -1.299 0.531 -2.216", "H -2.365 1.928 -0.347", "H -2.640 0.746 0.963", "H -1.241 1.836 1.041", "H -0.493 -2.465 -0.406", "H -2.204 -2.046 -0.173", "H -1.509 -2.037 -1.815", "H 3.093 0.875 -1.410", "H 1.752 -0.665 -2.770", "H 4.363 -2.323 1.144", "H 2.195 -3.442 0.950", "H 1.313 1.185 2.214", "H 0.745 -0.505 3.898", "H -0.116 3.176 -1.985", "H -1.475 3.507 -2.695", "H -1.001 -1.258 2.023", "H -2.636 -2.647 2.069", "H -2.729 -1.687 3.267", "H 1.780 3.619 -0.762", "H 1.001 2.345 -0.377", "H -1.087 1.530 -2.472", "H -1.064 -0.033 -2.974"], "the products' complex": ["C -1.751 2.566 0.736", "Si -1.420 1.523 -0.753", "C -2.261 2.084 -2.303", "O -1.902 -0.031 -0.436", "Si -1.569 -1.618 -0.348", "O -0.678 -1.940 1.014", "Si -0.633 -1.466 2.597", "O 0.221 -0.081 2.738", "Si 1.601 0.768 2.486", "O 1.967 0.812 0.877", "O 2.753 -1.094 -0.696", "O 1.720 -3.240 0.195", "O 0.235 1.511 -0.968", "O 1.339 -0.282 -2.746", "H -2.835 2.622 0.928", "H -1.374 3.590 0.588", "H -1.269 2.144 1.632", "H -1.988 1.435 -3.151", "H -3.357 2.051 -2.184", "H -1.972 3.118 -2.551", "H -0.743 -2.058 -1.489", "H -2.844 -2.355 -0.263", "H -2.004 -1.204 3.071", "H 0.039 -2.546 3.343", "H 2.742 0.098 3.140", "H 1.366 2.131 3.000", "H 2.523 -0.374 -0.017", "H 0.861 -2.940 0.558", "H 2.364 -1.985 -0.337", "H 2.206 -3.614 0.949", "H 1.297 1.180 0.225", "H 2.243 -0.846 -1.534", "H 0.599 0.960 -1.701", "H 1.828 0.015 -3.531", "H 0.695 -0.935 -3.068"], "saddle 3": ["C 0.344 0.983 2.237", "Si -0.686 0.368 0.820", "C -2.500 0.733 0.733", "O -0.074 -0.855 -0.094", "Si -0.222 -1.910 -1.318", "O -1.097 -1.253 -2.539", "Si -1.573 -0.018 -3.494", "O -1.585 1.384 -2.640", "Si -0.869 2.461 -1.650", "O -0.107 1.645 -0.401", "O 3.015 -0.965 0.596", "O 2.313 1.407 -0.478", "O -1.178 -1.368 2.138", "O 1.223 -2.612 2.124", "H 1.195 0.310 2.417", "H -0.261 1.007 3.156", "H 0.731 1.994 2.048", "H -3.036 0.296 1.586", "H -2.678 1.820 0.739", "H -2.937 0.320 -0.191", "H -0.938 -3.122 -0.870", "H 1.134 -2.233 -1.810", "H -2.952 -0.279 -3.946", "H -0.631 0.116 -4.624", "H 0.204 3.190 -2.352", "H -1.904 3.341 -1.088", "H 3.259 -1.565 -0.128", "H 1.843 -2.026 1.637", "H 2.584 0.523 -0.095", "H 1.032 1.553 -0.475", "H 2.650 1.421 -1.389", "H -1.460 -1.150 3.040", "H -0.326 -1.875 2.232", "H 3.835 -0.851 1.104", "H 1.655 -2.789 2.973"]}, "notes_on_the_results": {"doubts": ["For intermediate 1: a further imaginary mode of 149i cm⁻¹ remained, though it was pushed along that mode and relaxed again."]}, "run_times": ["search by a learned potential (OrbMol-v2) plus a model of solvation (35 atoms): 801 s on 32 vCPUs (Intel Xeon).", "convergence of saddles, with the descents to their ends, by B3LYP-D4 in C-PCM water, in PySCF, 4 runs (35 atoms): 1,224 to 1,526 s each on 16 vCPUs (AMD EPYC, Intel Xeon).", "relaxation of the lowest candidates by B3LYP-D4 in C-PCM water, in PySCF, 5 runs (35 atoms): 201 to 872 s each on 16 vCPUs (AMD EPYC, Intel Xeon).", "vibrations by B3LYP-D4 in C-PCM water, in PySCF, 6 runs (35 atoms): 1,181 to 1,576 s each on 32 vCPUs (AMD EPYC).", "def2-TZVPD single points in PySCF, in four functionals in SMD water, and in ωB97M-V also in C-PCM and a vacuum, 7 runs (35 atoms): 793 to 1,234 s each on 8 vCPUs (AMD EPYC, Intel Xeon).", "search by a learned potential (OrbMol-v2) plus a model of solvation, 3 runs (13 to 25 atoms): 303 to 451 s each on 16 vCPUs (AMD EPYC).", "relaxation of the lowest candidates by B3LYP-D4 in C-PCM water, in PySCF, 2 runs (22 to 25 atoms): 381 to 424 s each on 8 vCPUs (AMD EPYC, Intel Xeon).", "vibrations by B3LYP-D4 in C-PCM water, in PySCF, 2 runs (22 to 25 atoms): 471 to 725 s each on 16 vCPUs (AMD EPYC).", "relaxation of the lowest candidates by B3LYP-D4 in C-PCM water, in PySCF, 2 runs (3 to 13 atoms): 17 to 107 s each on 4 vCPUs (AMD EPYC).", "vibrations by B3LYP-D4 in C-PCM water, in PySCF, 2 runs (3 to 13 atoms): 7 to 149 s each on 4 vCPUs (AMD EPYC, Intel Xeon).", "search by a learned potential (OrbMol-v2) plus a model of solvation (3 atoms): 10 s on 4 vCPUs (AMD EPYC).", "def2-TZVPD single points in PySCF, in four functionals in SMD water, and in ωB97M-V also in C-PCM and a vacuum, 4 runs (3 to 25 atoms): 18 to 870 s each on 4 vCPUs (AMD EPYC, Intel Xeon)."]}